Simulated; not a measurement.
{"material": "amorphous C₆₁H₃₉ at 1.654 g/cm³", "family": "covalent amorphous films", "design": {"base": "C", "second": "H", "second_percent": 39, "third": null, "third_percent": 0, "fourth": null, "fourth_percent": 0, "packing": 65}, "nominal_atomic_percent": {"C": 61.0, "H": 39.0}, "method": "One cell of this glass, which learned potentials quenched from the melt and DFT then relaxed. One cell's values scatter about the glass's. Springs hindered gas molecules from forming while it was hot, and where there is Si they also hinder any O from bonding to C or H. The density is an input. So fast a quench leaves far more dangling bonds than a real film has, and the composition may really crystallise or unmix. VASP then calculated the cells in r²SCAN+rVV10 at one k-point, without spin. A cell counts as relaxed if no force is over 0.15 eV/Å. A learned potential proposes how the ions follow a strain or a field, and directions in which it slides are pinned. That can leave one cell's modulus a fifth too high. The moduli are Voigt's averages, an upper bound. Neighbours are counted within 0.4 Å of the sum of their covalent radii but not across four-membered rings, and their means are over the atoms other than hydrogen. The mean bond length averages each kind of bond's median, and leaves out bonds to hydrogen. The formation energy is from the elements' crystals and molecules, whose runs had their own cutoff and k-meshes, with no correction. The electrons' responses are plain r²SCAN's. The spectrum is of independent electrons on a finer mesh, with the empty bands raised by HSE06's shift. The index is at 633 nm, from ε∞ in a finite field, with that spectrum's dispersion. A defect's absorption can pull a cell's index below √ε∞.", "check_against_measurements": {"summary": "Against measurements on deposited films, at their measured densities, this method's mean error, and its root-mean-square error in a change, were: Young's modulus 15% high and 31% (9 cases, and 4 with no value); index 31% high and 76% (10 cases, and 7 with no value); dielectric constant κ 4% low and 23% (13 cases, and 1 with no value). Over amorphous materials of all sorts, they were 1% high and 2% for 50 bond lengths, and 1% high and 13% for 53 coordination numbers. The index did no better than predicting no change. No formation energy or thermal conductivity was compared.", "properties": {"Young's modulus": {"bar": "missed, with an error in a change of 31%, against a bar of 22% and 143% for predicting no change", "least_change_taken_as_resolved": "37%"}, "dielectric constant κ": {"bar": "missed, with an error in a change of 23%, against a bar of 15% and 40% for predicting no change", "least_change_taken_as_resolved": "27%"}, "mean bond length": {"bar": "missed, with an error in a change of 2.7% among films, against a bar of 2% and 22% for predicting no change", "least_change_taken_as_resolved": "4%"}, "mean coordination number": {"bar": "missed, with an error in a change of 13% (15% among films), against a bar of 10% and 69% for predicting no change", "least_change_taken_as_resolved": "17%"}}, "failed": {"refractive index": "an error in a change of 76%, against a bar of 3.5% and 18% for predicting no change"}}, "atoms_in_the_cell": {"C": 84, "H": 54}, "density_g_per_cm3": 1.654, "youngs_modulus_gpa": 100.128, "mean_coordination": 3.214, "mean_bond_length_angstrom": 1.439, "formation_energy_ev_per_atom": 0.131, "pressure_gpa": 1.282, "bulk_modulus_gpa": 62.856, "shear_modulus_gpa": 40.554, "hse06_gap_between_levels_at_gamma_ev": 0.527, "failures": ["It gave no response to a field. Its gap in r²SCAN is under 0.25 eV, which is too narrow for a finite field."], "structure_from_the_learned_potential": {"cubic_cell_side_angstrom": 10.22, "positions_angstrom": {"C": [[1.093, 7.71, 4.447], [2.305, 2.623, 6.392], [6.248, 7.574, 9.824], [5.862, 4.394, 1.829], [6.835, 8.316, 2.947], [9.036, 5.885, 4.653], [0.274, 1.207, 10.099], [7.95, 2.376, 5.314], [9.652, 5.253, 6.824], [6.884, 2.024, 9.401], [8.25, 3.727, 5.556], [3.977, 8.338, 9.583], [6.044, 0.88, 5.128], [3.409, 3.328, 5.697], [5.743, 10.081, 9.956], [0.909, 0.089, 9.805], [2.756, 8.963, 2.955], [0.049, 3.604, 9.638], [6.874, 2.943, 8.155], [0.512, 7.615, 8.077], [7.563, 4.647, 3.34], [8.935, 3.258, 9.213], [8.858, 10.204, 5.432], [2.831, 9.029, 5.432], [4.845, 0.349, 4.66], [2.183, 8.61, 4.298], [4.696, 7.454, 3.677], [5.322, 8.65, 9.702], [4.421, 5.962, 10.083], [1.066, 7.799, 9.444], [3.943, 4.518, 6.102], [3.014, 9.395, 9.132], [2.12, 6.71, 9.74], [8.972, 1.065, 0.199], [3.894, 7.941, 2.55], [3.116, 9.36, 7.65], [0.646, 4.689, 2.676], [1.725, 5.346, 9.879], [3.482, 7.013, 9.797], [3.947, 4.691, 0.365], [5.769, 6.257, 9.904], [1.16, 7.841, 6.886], [4.259, 2.625, 1.741], [8.276, 3.523, 8.059], [8.536, 9.452, 1.66], [4.013, 9.862, 5.599], [2.163, 2.966, 0.424], [6.036, 7.587, 3.928], [8.764, 1.346, 6.109], [1.597, 9.221, 9.578], [7.565, 7.8, 0.13], [0.424, 4.932, 9.624], [6.585, 3.779, 2.856], [8.272, 10.167, 9.598], [5.0, 5.177, 5.429], [2.619, 4.322, 0.138], [4.739, 3.877, 1.248], [6.472, 7.144, 5.226], [0.611, 7.254, 5.671], [4.14, 10.042, 6.97], [0.013, 5.581, 1.928], [1.978, 4.899, 3.287], [8.25, 4.724, 4.522], [8.127, 8.685, 2.856], [8.879, 0.547, 1.606], [1.114, 1.804, 4.312], [3.017, 2.136, 1.272], [6.145, 2.537, 3.401], [4.966, 1.955, 2.812], [6.887, 0.488, 9.159], [6.779, 1.918, 4.536], [3.342, 5.231, 7.263], [8.758, 4.185, 6.832], [5.802, 6.185, 5.97], [2.323, 8.677, 6.726], [10.217, 1.727, 6.561], [4.388, 0.763, 3.368], [8.183, 2.37, 10.151], [3.274, 0.168, 2.73], [0.949, 2.49, 5.641], [9.856, 6.135, 5.727], [0.878, 2.574, 10.164], [2.602, 0.89, 1.777], [8.176, 9.005, 0.326]], "H": [[6.383, 0.512, 6.084], [7.673, 5.535, 2.734], [2.258, 5.272, 7.156], [10.184, 2.244, 7.512], [1.857, 2.292, 3.694], [0.235, 7.692, 10.14], [9.258, 5.367, 1.522], [8.844, 8.505, 3.641], [0.67, 7.299, 3.544], [4.888, 0.516, 9.852], [9.875, 5.662, 9.428], [7.91, 9.839, 5.065], [9.005, 6.572, 3.828], [5.945, 6.203, 7.045], [2.647, 4.065, 3.093], [1.904, 4.994, 4.371], [1.665, 0.492, 1.46], [6.131, 5.413, 1.616], [7.264, 7.708, 5.705], [9.261, 9.478, 6.14], [8.86, 9.895, 8.719], [8.002, 2.886, 0.878], [3.552, 4.711, 8.189], [9.032, 1.187, 2.463], [4.466, 8.387, 1.747], [6.55, 2.437, 7.248], [3.848, 2.835, 4.839], [1.969, 8.83, 2.205], [6.025, 2.266, 10.021], [0.152, 3.746, 2.872], [0.453, 6.542, 1.696], [3.709, 6.247, 7.345], [4.824, 0.495, 7.457], [2.45, 5.799, 2.912], [2.109, 3.086, 7.362], [0.176, 1.806, 3.759], [3.384, 7.087, 2.103], [6.74, 0.263, 8.103], [2.643, 1.6, 6.591], [0.475, 0.767, 6.787], [1.42, 0.768, 4.445], [6.5, 5.461, 9.946], [9.712, 7.262, 8.032], [4.109, 6.984, 4.453], [5.19, 4.901, 4.4], [0.016, 5.407, 7.706], [9.549, 0.015, 4.594], [6.235, 8.639, 2.109], [3.322, 0.161, 9.455], [0.567, 3.496, 5.47], [6.011, 10.172, 0.798], [7.872, 7.007, 0.807], [6.159, 3.762, 8.294], [8.244, 1.165, 7.056]]}}, "structure_relaxed_by_dft": {"cubic_cell_side_angstrom": 10.22, "positions_angstrom": {"C": [[1.054, 7.719, 4.433], [2.307, 2.655, 6.381], [6.218, 7.56, 9.809], [5.912, 4.314, 1.757], [6.932, 8.321, 2.99], [8.967, 5.919, 4.656], [0.242, 1.218, 10.115], [7.935, 2.367, 5.332], [9.582, 5.295, 6.838], [6.822, 2.011, 9.374], [8.224, 3.732, 5.558], [3.935, 8.309, 9.568], [6.063, 0.822, 5.105], [3.422, 3.355, 5.68], [5.707, 10.057, 9.96], [0.891, 0.053, 9.879], [2.783, 8.906, 2.926], [10.206, 3.591, 9.7], [6.825, 2.956, 8.145], [0.498, 7.659, 8.102], [7.585, 4.601, 3.303], [8.875, 3.267, 9.241], [8.895, 10.202, 5.467], [2.83, 8.991, 5.398], [4.85, 0.309, 4.627], [2.172, 8.57, 4.263], [4.784, 7.521, 3.75], [5.282, 8.634, 9.701], [4.406, 5.933, 10.067], [1.051, 7.74, 9.496], [3.968, 4.534, 6.104], [2.972, 9.366, 9.07], [2.094, 6.666, 9.754], [8.933, 1.063, 0.124], [3.994, 7.946, 2.591], [3.105, 9.348, 7.61], [0.687, 4.765, 2.722], [1.7, 5.312, 9.902], [3.46, 6.983, 9.786], [3.943, 4.655, 0.347], [5.75, 6.239, 9.864], [1.141, 7.852, 6.882], [4.25, 2.596, 1.733], [8.237, 3.536, 8.069], [8.571, 9.454, 1.621], [4.009, 9.826, 5.562], [2.13, 2.958, 0.469], [6.144, 7.611, 3.991], [8.769, 1.351, 6.139], [1.558, 9.18, 9.587], [7.528, 7.8, 0.137], [0.384, 4.905, 9.662], [6.594, 3.73, 2.819], [8.221, 10.151, 9.55], [5.036, 5.2, 5.429], [2.6, 4.289, 0.143], [4.742, 3.834, 1.214], [6.579, 7.14, 5.285], [0.565, 7.28, 5.675], [4.128, 10.029, 6.939], [0.076, 5.671, 1.969], [2.028, 4.956, 3.321], [8.218, 4.715, 4.51], [8.223, 8.687, 2.839], [8.906, 0.552, 1.547], [1.127, 1.829, 4.296], [2.988, 2.118, 1.285], [6.148, 2.502, 3.385], [4.965, 1.916, 2.79], [6.826, 0.475, 9.125], [6.776, 1.892, 4.537], [3.344, 5.248, 7.254], [8.718, 4.203, 6.843], [5.848, 6.184, 5.998], [2.318, 8.65, 6.692], [0.002, 1.764, 6.566], [4.393, 0.715, 3.336], [8.115, 2.351, 10.138], [3.268, 0.122, 2.702], [0.948, 2.52, 5.626], [9.798, 6.172, 5.727], [0.821, 2.558, 0.038], [2.576, 0.862, 1.769], [8.143, 9.009, 0.306]], "H": [[6.404, 0.43, 6.052], [7.727, 5.465, 2.667], [2.259, 5.3, 7.12], [10.193, 2.312, 7.504], [1.865, 2.336, 3.679], [0.209, 7.613, 10.182], [9.306, 5.506, 1.568], [8.984, 8.519, 3.589], [0.616, 7.293, 3.541], [4.842, 0.493, 9.905], [9.847, 5.645, 9.44], [7.955, 9.799, 5.109], [8.929, 6.595, 3.82], [5.921, 6.216, 7.086], [2.708, 4.132, 3.092], [1.961, 5.015, 4.412], [1.612, 0.481, 1.496], [6.245, 5.302, 1.491], [7.365, 7.688, 5.797], [9.326, 9.496, 6.182], [8.801, 9.853, 8.669], [7.923, 2.826, 0.888], [3.529, 4.724, 8.188], [9.067, 1.216, 2.389], [4.573, 8.411, 1.797], [6.491, 2.463, 7.228], [3.85, 2.872, 4.805], [2.034, 8.728, 2.144], [5.953, 2.243, 9.99], [0.17, 3.835, 2.945], [0.553, 6.612, 1.716], [3.711, 6.269, 7.337], [4.814, 0.492, 7.417], [2.484, 5.879, 2.969], [2.109, 3.12, 7.352], [0.191, 1.806, 3.733], [3.555, 7.047, 2.141], [6.658, 0.24, 8.07], [2.642, 1.627, 6.589], [0.497, 0.813, 6.81], [1.459, 0.798, 4.44], [6.494, 5.452, 9.88], [9.659, 7.42, 8.057], [4.187, 7.107, 4.55], [5.199, 4.949, 4.383], [10.111, 5.503, 7.745], [9.58, 0.031, 4.621], [6.306, 8.629, 2.163], [3.288, 0.129, 9.42], [0.569, 3.532, 5.45], [6.025, 10.12, 0.794], [7.828, 7.03, 0.847], [6.109, 3.778, 8.297], [8.256, 1.176, 7.095]]}}, "run_times": ["melt and quenches on learned NEPs in LAMMPS, and an anneal on PET-MAD-S 1.6, 6 runs (138 to 139 atoms): 8,185 to 9,519 s each on 4 vCPUs (AMD EPYC).", "r²SCAN+rVV10 relaxation in VASP, 5 runs (138 to 139 atoms): 390 to 1,040 s each on 16 vCPUs (AMD EPYC, Intel Xeon).", "a step, with no result, 4 runs: 36 to 159 s each on 16 vCPUs (AMD EPYC, Intel Xeon).", "r²SCAN+rVV10 elastic constants in VASP, 5 runs (138 to 139 atoms): 616 to 1,527 s each on 16 vCPUs (AMD EPYC, Intel Xeon).", "HSE06 levels in VASP, 4 runs (138 to 139 atoms): 66 to 559 s each on 16 vCPUs (AMD EPYC, Intel Xeon).", "r²SCAN optical spectrum in VASP, 4 runs (138 to 139 atoms): 327 to 1,404 s each on 16 vCPUs (AMD EPYC)."]}